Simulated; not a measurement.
{"formula": "PbMn(SO4)2", "space_group": "P4_32_12", "property": "magnetic ground state among collinear orders", "method": {"name": "r²SCAN+U (U = 1.7 eV on Mn)", "program": "dft", "known_error": "On oxides and halides with a U in our tests, it told rightly whether a magnet has a net moment or is an antiferromagnet in 158 of 184, missed measured ordered moments by 0.3 μB on average, and gave an order to 10 of 11 that really have none. Its competing phases and elements may have used any of our builds. Put on one zero, their energies agreed within 0.13 meV per atom in nine of ten, but about one magnetic run in fifty ended in another state."}, "notes": ["The moments are spins alone, and a site's is that within a sphere whose radius is about 0.4 of its atom's shortest bond.", "The values with spin–orbit coupling rest on a further run, with no atom moved and the spins started along c. All the others leave it out.", "In our tests on oxides of divalent Mn or Ni, the gap in r²SCAN with a U was mostly too narrow, by up to 1.8 eV.", "With spin–orbit coupling a gap in r²SCAN+U is usually too narrow, so it needn't be nearer the real one than the gap without."], "caution": "Some of these results are doubtful; see the notes after them.", "values": {"magnetic_order": "antiferromagnetic", "kind_of_order_is_decided_in_this_method": true, "net_moment_μB_per_formula_unit": 0.0, "site_moments_μB": {"Mn": [4.3, -4.3]}, "with_spin_orbit": {"sizes_of_spin_moments_μB": {"Mn": 4.3}}, "without_it_on_the_same_k_points": {"sizes_of_spin_moments_μB": {"Mn": 4.3}}, "list_of_orders": [{"order": "the ground state's order (spins opposed in half of the Mn–Mn pairs at 4.97 Å and all at 6.77 Å)", "energy_meV_per_magnetic_atom": -2.3}, {"order": "spins opposed in 3/4 of the Mn–Mn pairs at 4.97 Å and half at 6.77 Å", "energy_meV_per_magnetic_atom": -1.2}, {"order": "spins opposed in 1/4 of the Mn–Mn pairs at 4.97 Å and half at 6.77 Å", "energy_meV_per_magnetic_atom": -1.2}, {"order": "spins opposed in all of the Mn–Mn pairs at 4.97 Å and none at 6.77 Å", "energy_meV_per_magnetic_atom": -0.2}, {"order": "parallel spins", "energy_meV_per_magnetic_atom": 0}]}, "structure": {"cell": {"a": 6.774, "c": 13.818}, "sites": [["Pb", "4a", 0.2492, 0.2492, 0], ["Mn", "4a", 0.6659, 0.6659, 0], ["S", "8b", 0.1744, 0.7543, 0.0073], ["O", "8b", 0.0099, 0.3599, 0.4953], ["O", "8b", 0.1107, 0.1597, 0.2644], ["O", "8b", 0.115, 0.7905, 0.5767], ["O", "8b", 0.1212, 0.8295, 0.4049]], "relaxed_in": "r²SCAN+U (U = 1.7 eV on Mn)", "starting_structure": "a measured one from the Crystallography Open Database"}, "ground_state": {"method": "r²SCAN+U", "program": "dft", "energy_above_hull_meV_per_atom": 0}, "notes_on_the_results": {"notes": ["By their coarse meshes of k-points, the list's energies can be several meV off.", "Spins are opposed in half of the Mn–Mn pairs at 4.97 Å and in all at 6.77 Å. The spins form alternating (110) layers, 1.6 Å apart.", "This is the lowest state found from six collinear starts. The list's distances and energies, per Mn, are from rougher runs with fewer k-points, on the structure relaxed from parallel spins. With the full k-points, and relaxed only where that promised a gain, this state lies 2.3 meV per Mn below parallel spins. Relaxing this order promised next to no gain, so its structure is the one to which the parallel start relaxed. The list leaves out further states, from −0.1 up.", "The ground state's band edges weren't searched for again with spin–orbit coupling, so its gap with that may be too wide."]}}